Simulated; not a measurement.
{"formula": "CaZr4Pd5", "space_group": "P4/mmm", "property": "plasma frequency and Fermi velocity", "method": {"name": "r²SCAN", "program": "The DFT code and BoltzTraP2 26.3.1", "known_error": "In our tests on 28 metals, its plasma frequencies missed the measured ones by 13% in the median and were mostly too high, most of all in the magnets Fe and FeSn, at 1.7 and 2.6 times the measured."}, "notes": ["BoltzTraP2 interpolated the bands from 4446 irreducible k-points. The sums over the Fermi surface are at 300 K, without spin–orbit coupling. The plasma frequency is Drude's, unscreened. All electrons are taken to have one mean free path λ, which isn't calculated. Correlations that make electrons heavier are left out."], "structure": {"cell": {"a": 3.446, "c": 16.429}, "sites": [["Ca", "1a", 0, 0, 0], ["Zr", "2g", 0, 0, 0.2128], ["Zr", "2g", 0, 0, 0.4071], ["Pd", "1d", 0.5, 0.5, 0.5], ["Pd", "2h", 0.5, 0.5, 0.132], ["Pd", "2h", 0.5, 0.5, 0.3138]], "relaxed_in": "r²SCAN", "starting_structure": "a calculated one from the Alexandria database"}, "values": {"plasma_frequency_eV": 4.04, "rms_fermi_velocity_1e5_m_per_s": 3.96, "resistivity_times_mean_free_path_1e-16_ohm_m2": 13.0, "lowest_plasma_frequency_eV": 1.97, "highest_plasma_frequency_eV": 4.75, "resistivity_times_mean_free_path_along_best_axis_1e-16_ohm_m2": 9.46, "resistivity_times_mean_free_path_along_worst_axis_1e-16_ohm_m2": 53.3}, "ground_state": {"method": "r²SCAN", "program": "dft", "energy_above_hull_meV_per_atom": 61, "magnetic_order": "none"}, "notes_on_the_results": {"notes": ["The plasma frequency is 4.75 eV in the ab plane and 1.97 along c, with a root mean square of 4.04. On their own k-mesh, these sums have 0.78 states per eV and atom at the Fermi level.", "The resistivity times λ is 9.46 × 10⁻¹⁶ Ω m² in the ab plane and 53.3 along c, with a harmonic mean of 13.0."]}, "run_times": {"this_property": ["r²SCAN single point with band energies (10 atoms, 256 k-points, bands at 56 k-points): 21 s on 4 vCPUs (AMD EPYC).", "r²SCAN single point with band energies, 15 runs (10 atoms, 256 k-points): from 10 s (bands at 275 k-points) to 27 s (bands at 890 k-points) on 16 vCPUs (AMD EPYC), summing to 5.3 min.", "BoltzTraP2, band interpolation and Boltzmann transport, 5 runs (10 atoms, 10 bands): from 4 s (56 irreducible k-points) to 23 s (1,710 irreducible k-points) on 4 vCPUs (AMD EPYC), summing to 44 s.", "BoltzTraP2, band interpolation and Boltzmann transport (10 atoms, 10 bands, 4,446 irreducible k-points): 2.5 min on 32 vCPUs (AMD EPYC).", "Together these used 2.8 vCPU-hours."]}}